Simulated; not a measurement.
{"formula": "BaSnO3", "space_group": "Pm-3m", "property": "core-level shift in X-ray photoemission", "of": {"line": "O 1s", "reference": "IrO₂, in space group 136"}, "method": {"name": "r²SCAN without spin–orbit coupling, with a core electron taken out of one atom in a supercell of 80 atoms, and the valence electrons relaxed (ΔSCF). Our own script subtracts the reference crystal's result", "program": "VASP 6.6.1, with our DFT code and pydefect 0.10.1 for a charged supercell's images", "known_error": "In our tests on 16 lines of oxides with a gap, 11 shifts were 0.4 to 1.5 eV above the measured ones, by 1.1 on average, and the others, which were Ti's and those of the narrow-gap Bi₂O₂Se, were up to 0.8 below them."}, "notes": ["The hole leaves the supercell charged. The screening part includes a correction of +0.46 eV for its periodic images, with the electrons' permittivity of 4.3 that our DFT code gives in r²SCAN.", "Counted from the valence band's top, as the known error's measurements of such crystals are too, a shift tells as much of that top as of the atom's charge. Counted from the Fermi level, as most spectra are, the line would lie higher by up to that top's real distance from the conduction band. The top is r²SCAN's, whose error differs between kinds of state, so a small shift between two crystals with unlike tops may be the functional's.", "A positive shift is a higher binding energy than the reference's. The initial-state part is from the level's depth in the ground state, and the screening part is positive where the hole is screened less well than in the reference. Satellites, vibrations and surfaces are left out.", "The level's depth is from the crystal's own cell, and the screening part from two runs of the supercell with the same settings, with the hole and without. There the hole's atom is a species of its own, and the others may have softer PAW files.", "The reference was calculated at its measured structure.", "The remaining notes are on the crystal's structure and ground state.", "The gap of an oxide of Zn, Cd, In or tetravalent Sn in r²SCAN is often half the real one."], "values": {"binding_energy_from_the_valence_band_top_eV": 527.91, "binding_energy_shift_eV": -2.09, "initial_state_part_eV": -3.63, "screening_part_eV": 1.54, "counted_from": "the valence band's top", "reference_counted_from": "the Fermi level"}, "structure": {"cell": {"a": 4.131}, "sites": [["Ba", "1a", 0, 0, 0], ["Sn", "1b", 0.5, 0.5, 0.5], ["O", "3c", 0, 0.5, 0.5]], "relaxed_in": "r²SCAN", "starting_structure": "a measured one from the Crystallography Open Database"}, "ground_state": {"method": "r²SCAN", "program": "our DFT code", "energy_above_hull_meV_per_atom": 0, "magnetic_order": "none"}, "run_times": {"this_property": ["Our DFT code, r²SCAN DFPT permittivity and Born charges with their ground state (5 atoms, 256 k-points, 256-point k-mesh for the density and further k-points of its own for the field's response): 13 s on 4 vCPUs (AMD EPYC).", "pydefect, image-charge correction: 2 s on 4 vCPUs (AMD EPYC).", "Its runs, timed or not, include those on its reference."]}}